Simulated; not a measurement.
{"formula": "C18H42B20", "space_group": "P-1", "property": "electric field gradients and quadrupole couplings", "method": {"name": "r²SCAN+rVV10", "program": "dft", "known_error": "In our tests on 74 crystals, 83 quadrupole couplings of various elements lay typically 10% from the measured ones, and within 25% four times in five, though small ones can be far off."}, "notes": ["The gradients are for atoms at rest. Vzz is the tensor's principal value of largest size. A coupling is the size of eQVzz/h, for the isotope's tabulated quadrupole moment Q (Stone, IAEA, INDC(NDS)-0833, 2021). A site's number counts its element's sites in the structure's order.", "Our tests had no ²H. Where water or a CH₃, NH₃ or NH₄ group turns, a measured coupling is an average, and can be far smaller.", "The remaining notes are on the crystal's structure and ground state.", "In a crystal of molecules, the gap in r²SCAN+rVV10 was typically 35 to 45% narrower than by G₀W₀ in our tests."], "caution": "Some of these results are doubtful; see the notes after them.", "structure": {"cell": {"a": 7.067, "b": 9.966, "c": 10.715, "alpha": 80.83, "beta": 73.56, "gamma": 80.27}, "sites": [["C", "2i", 0.0097, 0.0355, 0.0557], ["C", "2i", 0.0542, 0.1809, 0.2822], ["C", "2i", 0.0809, 0.2472, 0.3835], ["C", "2i", 0.1169, 0.3042, 0.4637], ["C", "2i", 0.1659, 0.3779, 0.554], ["C", "2i", 0.3497, 0.3111, 0.6009], ["C", "2i", 0.3715, 0.548, 0.1919], ["C", "2i", 0.4015, 0.4061, 0.6807], ["C", "2i", 0.4175, 0.6499, 0.2678], ["H", "2i", 0.0267, 0.818, 0.2121], ["H", "2i", 0.0381, 0.3992, 0.1262], ["H", "2i", 0.0377, 0.3925, 0.639], ["H", "2i", 0.1579, 0.9895, 0.5658], ["H", "2i", 0.1912, 0.4814, 0.5055], ["H", "2i", 0.2192, 0.7497, 0.9908], ["H", "2i", 0.2207, 0.207, 0.9047], ["H", "2i", 0.2394, 0.5861, 0.1567], ["H", "2i", 0.2817, 0.9667, 0.3304], ["H", "2i", 0.2728, 0.43, 0.7633], ["H", "2i", 0.3078, 0.7226, 0.6929], ["H", "2i", 0.2892, 0.6755, 0.35], ["H", "2i", 0.3213, 0.2125, 0.659], ["H", "2i", 0.3383, 0.9896, 0.8017], ["H", "2i", 0.3464, 0.4503, 0.2526], ["H", "2i", 0.3675, 0.9378, 0.032], ["H", "2i", 0.4008, 0.2078, 0.1406], ["H", "2i", 0.4269, 0.5044, 0.62], ["H", "2i", 0.4433, 0.7466, 0.2048], ["H", "2i", 0.475, 0.2894, 0.5162], ["H", "2i", 0.496, 0.5272, 0.1065], ["B", "2i", 0.0288, 0.9377, 0.2004], ["B", "2i", 0.0341, 0.2795, 0.1379], ["B", "2i", 0.0831, 0.9541, 0.6769], ["B", "2i", 0.1169, 0.8032, 0.9222], ["B", "2i", 0.1459, 0.1708, 0.0157], ["B", "2i", 0.173, 0.7937, 0.753], ["B", "2i", 0.1804, 0.0196, 0.2608], ["B", "2i", 0.189, 0.9473, 0.8084], ["B", "2i", 0.2351, 0.0103, 0.0917], ["B", "2i", 0.2528, 0.164, 0.1462]], "relaxed_in": "r²SCAN+rVV10", "starting_structure": "a measured one from the Crystallography Open Database"}, "values": {"sites": {"C1": {"Vzz_1e21_V_per_m2": 0.23, "asymmetry": 0.42}, "C2": {"Vzz_1e21_V_per_m2": -0.26, "asymmetry": 0.06}, "C3": {"Vzz_1e21_V_per_m2": -1.1, "asymmetry": 0.2}, "C4": {"Vzz_1e21_V_per_m2": -2.57, "asymmetry": 0.05}, "C5": {"Vzz_1e21_V_per_m2": 1.29, "asymmetry": 0.31}, "C6": {"Vzz_1e21_V_per_m2": 1.02, "asymmetry": 0.51}, "C7": {"Vzz_1e21_V_per_m2": 0.46, "asymmetry": 0.37}, "C8": {"Vzz_1e21_V_per_m2": 0.32, "asymmetry": 0.97}, "C9": {"Vzz_1e21_V_per_m2": -0.42, "asymmetry": 0.63}, "H1": {"Vzz_1e21_V_per_m2": 2.07, "asymmetry": 0.03, "isotope": "2H", "quadrupole_coupling_size_MHz": 0.143, "highest_NQR_line_MHz": 0.108}, "H2": {"Vzz_1e21_V_per_m2": 2.05, "asymmetry": 0.03, "isotope": "2H", "quadrupole_coupling_size_MHz": 0.142, "highest_NQR_line_MHz": 0.107}, "H3": {"Vzz_1e21_V_per_m2": 2.69, "asymmetry": 0.04, "isotope": "2H", "quadrupole_coupling_size_MHz": 0.186, "highest_NQR_line_MHz": 0.141}, "H4": {"Vzz_1e21_V_per_m2": 2.05, "asymmetry": 0.03, "isotope": "2H", "quadrupole_coupling_size_MHz": 0.142, "highest_NQR_line_MHz": 0.107}, "H5": {"Vzz_1e21_V_per_m2": 2.68, "asymmetry": 0.04, "isotope": "2H", "quadrupole_coupling_size_MHz": 0.185, "highest_NQR_line_MHz": 0.141}, "H6": {"Vzz_1e21_V_per_m2": 2.06, "asymmetry": 0.03, "isotope": "2H", "quadrupole_coupling_size_MHz": 0.142, "highest_NQR_line_MHz": 0.108}, "H7": {"Vzz_1e21_V_per_m2": 2.06, "asymmetry": 0.03, "isotope": "2H", "quadrupole_coupling_size_MHz": 0.142, "highest_NQR_line_MHz": 0.108}, "H8": {"Vzz_1e21_V_per_m2": 2.83, "asymmetry": 0.02, "isotope": "2H", "quadrupole_coupling_size_MHz": 0.196, "highest_NQR_line_MHz": 0.148}, "H9": {"Vzz_1e21_V_per_m2": 2.05, "asymmetry": 0.03, "isotope": "2H", "quadrupole_coupling_size_MHz": 0.142, "highest_NQR_line_MHz": 0.107}, "H10": {"Vzz_1e21_V_per_m2": 2.69, "asymmetry": 0.03, "isotope": "2H", "quadrupole_coupling_size_MHz": 0.186, "highest_NQR_line_MHz": 0.141}, "H11": {"Vzz_1e21_V_per_m2": 2.07, "asymmetry": 0.03, "isotope": "2H", "quadrupole_coupling_size_MHz": 0.143, "highest_NQR_line_MHz": 0.109}, "H12": {"Vzz_1e21_V_per_m2": 2.7, "asymmetry": 0.02, "isotope": "2H", "quadrupole_coupling_size_MHz": 0.186, "highest_NQR_line_MHz": 0.141}, "H13": {"Vzz_1e21_V_per_m2": 2.74, "asymmetry": 0.02, "isotope": "2H", "quadrupole_coupling_size_MHz": 0.19, "highest_NQR_line_MHz": 0.143}, "H14": {"Vzz_1e21_V_per_m2": 2.05, "asymmetry": 0.03, "isotope": "2H", "quadrupole_coupling_size_MHz": 0.141, "highest_NQR_line_MHz": 0.107}, "H15": {"Vzz_1e21_V_per_m2": 2.77, "asymmetry": 0.03, "isotope": "2H", "quadrupole_coupling_size_MHz": 0.191, "highest_NQR_line_MHz": 0.145}, "H16": {"Vzz_1e21_V_per_m2": 2.07, "asymmetry": 0.03, "isotope": "2H", "quadrupole_coupling_size_MHz": 0.143, "highest_NQR_line_MHz": 0.109}, "H17": {"Vzz_1e21_V_per_m2": 2.04, "asymmetry": 0.03, "isotope": "2H", "quadrupole_coupling_size_MHz": 0.141, "highest_NQR_line_MHz": 0.107}, "H18": {"Vzz_1e21_V_per_m2": 2.71, "asymmetry": 0.03, "isotope": "2H", "quadrupole_coupling_size_MHz": 0.187, "highest_NQR_line_MHz": 0.142}, "H19": {"Vzz_1e21_V_per_m2": 2.74, "asymmetry": 0.02, "isotope": "2H", "quadrupole_coupling_size_MHz": 0.189, "highest_NQR_line_MHz": 0.143}, "H20": {"Vzz_1e21_V_per_m2": 2.73, "asymmetry": 0.02, "isotope": "2H", "quadrupole_coupling_size_MHz": 0.189, "highest_NQR_line_MHz": 0.143}, "H21": {"Vzz_1e21_V_per_m2": 2.79, "asymmetry": 0.03, "isotope": "2H", "quadrupole_coupling_size_MHz": 0.193, "highest_NQR_line_MHz": 0.146}, "B1": {"Vzz_1e21_V_per_m2": -1.54, "asymmetry": 0.6, "Vzz_axis": "towards a neighbouring H", "isotope": "11B", "quadrupole_coupling_size_MHz": 1.51, "highest_NQR_line_MHz": 0.8}, "B2": {"Vzz_1e21_V_per_m2": -1.54, "asymmetry": 0.58, "Vzz_axis": "towards a neighbouring H", "isotope": "11B", "quadrupole_coupling_size_MHz": 1.51, "highest_NQR_line_MHz": 0.798}, "B3": {"Vzz_1e21_V_per_m2": -1.62, "asymmetry": 0.54, "Vzz_axis": "towards a neighbouring H", "isotope": "11B", "quadrupole_coupling_size_MHz": 1.59, "highest_NQR_line_MHz": 0.832}, "B4": {"Vzz_1e21_V_per_m2": -1.58, "asymmetry": 0.55, "Vzz_axis": "towards a neighbouring H", "isotope": "11B", "quadrupole_coupling_size_MHz": 1.55, "highest_NQR_line_MHz": 0.815}, "B5": {"Vzz_1e21_V_per_m2": -1.55, "asymmetry": 0.55, "Vzz_axis": "towards a neighbouring H", "isotope": "11B", "quadrupole_coupling_size_MHz": 1.52, "highest_NQR_line_MHz": 0.797}, "B6": {"Vzz_1e21_V_per_m2": -1.55, "asymmetry": 0.58, "Vzz_axis": "towards a neighbouring H", "isotope": "11B", "quadrupole_coupling_size_MHz": 1.52, "highest_NQR_line_MHz": 0.8}, "B7": {"Vzz_1e21_V_per_m2": -1.58, "asymmetry": 0.54, "Vzz_axis": "towards a neighbouring H", "isotope": "11B", "quadrupole_coupling_size_MHz": 1.55, "highest_NQR_line_MHz": 0.81}, "B8": {"Vzz_1e21_V_per_m2": -1.57, "asymmetry": 0.57, "Vzz_axis": "towards a neighbouring H", "isotope": "11B", "quadrupole_coupling_size_MHz": 1.54, "highest_NQR_line_MHz": 0.813}, "B9": {"Vzz_1e21_V_per_m2": -1.6, "asymmetry": 0.52, "Vzz_axis": "towards a neighbouring H", "isotope": "11B", "quadrupole_coupling_size_MHz": 1.57, "highest_NQR_line_MHz": 0.818}, "B10": {"Vzz_1e21_V_per_m2": -1.58, "asymmetry": 0.56, "Vzz_axis": "towards a neighbouring H", "isotope": "11B", "quadrupole_coupling_size_MHz": 1.55, "highest_NQR_line_MHz": 0.814}}}, "ground_state": {"method": "r²SCAN+rVV10", "program": "dft", "energy_above_hull_meV_per_atom": 125, "magnetic_order": "none"}, "notes_on_the_results": {"notes": ["By Löwdin's projections, B3's p orbital along the axis of Vzz holds 0.99 electrons, and the two across it 0.66 each on average; B4's p orbital along the axis of Vzz holds 0.99 electrons, and the two across it 0.67 each on average; B9's p orbital along the axis of Vzz holds 0.99 electrons, and the two across it 0.68 each on average. These counts move charge from anions to cations, so they compare only between sites with like neighbours, and to about 0.03 electron. In our tests such counts followed large changes of a gradient, but not always those of about 10%.", "Where the asymmetry is near 1, Vzz's sign and axis say little.", "The remaining notes are on the crystal's structure and ground state.", "Its volume ends 5% smaller than in the measured structure from which it began. The calculation leaves out thermal and zero-point expansion."]}, "run_times": {"this_property": ["r²SCAN+rVV10 single point with electric field gradients (80 atoms, 60 k-points): 26 s on 16 vCPUs (AMD EPYC).", "r²SCAN+rVV10 single point (80 atoms, 60 k-points): 43 s on 16 vCPUs (AMD EPYC).", "Together these used 18 vCPU-minutes."]}}